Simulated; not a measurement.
{"formula": "BaRh2Si2", "space_group": "P2_1/c", "property": "relaxed structure and formation energy", "method": {"name": "r²SCAN", "program": "dft", "known_error": "On alloys and other crystals with few anions or none in our tests, it missed measured formation enthalpies by 0.05 eV per atom and volumes by 1.5% on average."}, "notes": ["A learned potential took the relaxation's first steps, and DFT finished it. No distortion of lower symmetry was looked for, except any that an order of spins or orbitals brings, so the crystal may be unstable against one.", "The hull is built from a list of measured and predicted phases of these elements, in the same method. Most of those were relaxed by a learned potential and then loosely by DFT, which in a few left the potential's cell as it was.", "In our tests the cohesive energies of 22 transition metals missed by 0.4 eV per atom on average, and a compound carries its elements' errors in proportion.", "The states at the Fermi level are averaged over about 0.1 eV.", "A label such as Rh1 counts that element's sites, in the structure's order.", "The formation energy is relative to bcc Ba, fcc Rh and diamond Si."], "caution": "Some of these results are doubtful; see the notes after them.", "structure": {"cell": {"a": 7.926, "b": 6.72, "c": 7.678, "beta": 91.35}, "sites": [["Ba", "4e", 0.2359, 0.1152, 0.4953], ["Rh", "4e", 0.1391, 0.6679, 0.6718], ["Rh", "4e", 0.3785, 0.6032, 0.3861], ["Si", "4e", 0.0749, 0.5781, 0.3731], ["Si", "4e", 0.4358, 0.6507, 0.6847]], "relaxed_in": "r²SCAN", "before_relaxation": {"source": "a calculated one from the Materials Project", "space_group": "P2_1/c", "cell": {"a": 7.925, "b": 6.735, "c": 7.702, "beta": 91.29}, "sites": [["Ba", "4e", 0.2365, 0.1162, 0.4963], ["Rh", "4e", 0.1385, 0.6676, 0.6715], ["Rh", "4e", 0.3789, 0.6036, 0.386], ["Si", "4e", 0.0751, 0.5786, 0.3731], ["Si", "4e", 0.4352, 0.6502, 0.6846]]}}, "values": {"formation_energy_eV_per_atom": -0.959, "energy_above_hull_meV_per_atom": 0, "cohesive_energy_eV_per_atom": 5.41, "band_gap_eV": 0.0, "states_at_fermi_level_per_eV_per_atom": 0.32, "unenhanced_sommerfeld_coefficient_mJ_per_K2_per_mol_of_atoms": 0.76, "density_g_per_cm3": 6.49, "volume_Å3_per_atom": 20.44, "magnetic_order": "none", "dimensions_of_bonding": 3, "is_polar": false, "nearest_neighbours_Å": {"Rh–Si": 2.32, "Ba–Rh": 3.21}, "neighbours": {"Ba": "9 Rh at 3.21 to 4.03 Å, 9 Si at 3.37 to 3.93 Å and 1 Ba at 4.05 Å [1 more Si at 4.18 Å]", "Rh1": "4 Si at 2.35 to 2.41 Å, 2 Rh at 2.92 and 2.97 Å and 3 Ba (1 at 3.21, 1 at 3.39 and 1 at 3.52 Å)", "Rh2": "4 Si at 2.32 to 2.41 Å, 3 Rh (2 at 2.92 and 1 at 2.97 Å) and 4 Ba at 3.50 to 3.72 Å", "Si1": "4 Rh (1 at 2.37, 1 at 2.39 and 2 at 2.41 Å), 1 Si at 2.53 Å and 4 Ba at 3.38 to 3.72 Å [1 more Ba at 3.93 Å]", "Si2": "4 Rh (1 at 2.32, 1 at 2.33 and 2 at 2.35 Å), 4 Ba at 3.37 to 3.78 Å and 5 Si at 3.64 to 3.72 Å [1 more Ba at 4.18 Å]"}, "lowest_mixture_of_other_formulas": [{"formula": "BaRhSi", "space_group": "P4/nmm", "share_of_atoms": 0.6, "formation_energy_eV_per_atom": -0.849, "structure_is_from": "OQMD"}, {"formula": "RhSi", "space_group": "Pnma", "share_of_atoms": 0.4, "formation_energy_eV_per_atom": -0.846, "structure_is_from": "the Materials Project"}], "energy_above_that_mixture_meV_per_atom": -111}, "notes_on_the_results": {"notes": ["Learned potentials relaxed some other structures of this formula and put them higher, and DFT didn't calculate them, so one may still be lower. The nearest is in space group I4/mmm, and is estimated to lie about 15 meV per atom higher.", "The relaxed crystal is itself among the listed phases, one from the Materials Project, and the Materials Project or the COD lists a sample in its space group.", "No lower state came from starting with parallel spins."]}, "run_times": {"relaxation_and_ground_state": ["r²SCAN single point (20 atoms, 24 k-points, spin-polarised): 50 s on 4 vCPUs (AMD EPYC).", "r²SCAN single point, 4 runs (20 atoms): from 9 s (90 k-points, light settings) to 44 s (90 k-points, spin-polarised, light settings) on 16 vCPUs (AMD EPYC), summing to 85 s.", "r²SCAN relaxation (20 atoms, 96 k-points, 8 steps): 2.1 min on 16 vCPUs (AMD EPYC).", "r²SCAN single point with band energies (20 atoms, 120 k-points, bands at 184 k-points): 39 s on 16 vCPUs (AMD EPYC).", "Together these used 70 vCPU-minutes."]}}